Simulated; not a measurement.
{"formula": "K2Cd(N3)4", "space_group": "C2/m", "property": "Bader charges", "method": {"name": "r²SCAN, with Bader's analysis of the density", "program": "our DFT code", "known_error": "In our tests on over 100 crystals, our DFT code's and VASP's mean charges of an element differed by 0.01 e in the median, and by about 0.3 e at most, in perchlorates, where our DFT code's match a calculation with all the electrons."}, "notes": ["Sites are numbered by element in the order of the structure's list, and are given only where an element's atoms differ by 0.05 e or more.", "A Bader charge is not an oxidation state: in a salt it's usually smaller, and in an alloy it also counts how the atoms share the space.", "Our own script averages the atoms' charges, and gives any maximum of the density on a bond between two like atoms of a non-metal or metalloid to those atoms.", "The remaining notes are on the crystal's structure and ground state.", "r²SCAN makes azides too stable beside N₂. So an azide can seem stable though the real one would release energy by giving off N₂.", "The gap in r²SCAN is typically 20 to 30% too narrow, by our tests."], "values": {"mean_charges_e": {"K": 0.88, "Cd": 1.33, "N": -0.26}, "charges_of_unlike_sites_e": {"N1": -0.35, "N2": -0.23, "N3": -0.22, "N4": -0.15, "N5": -0.21, "N6": -0.38}, "mean_basin_volumes_Å3": {"K": 20.2, "Cd": 15.6, "N": 15.0}}, "structure": {"cell": {"a": 14.357, "b": 3.804, "c": 8.775, "beta": 93.16}, "sites": [["K", "4i", 0.346, 0, 0.3263], ["Cd", "2a", 0, 0, 0], ["N", "4i", 0.0022, 0, 0.7345], ["N", "4i", 0.0676, 0, 0.3447], ["N", "4i", 0.1347, 0, 0.4255], ["N", "4i", 0.2541, 0, 0.851], ["N", "4i", 0.3256, 0, 0.9178], ["N", "4i", 0.3987, 0, 0.9894]], "relaxed_in": "r²SCAN", "starting_structure": "a calculated one from the Materials Project"}, "ground_state": {"method": "r²SCAN", "program": "our DFT code", "energy_above_hull_meV_per_atom": 208, "magnetic_order": "none"}, "run_times": {"this_property": ["Our DFT code, r²SCAN single point with Bader charges (15 atoms, 200 k-points): 9 s on 16 vCPUs (AMD EPYC)."]}}